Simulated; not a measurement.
{"formula": "CaCo2GeSi", "space_group": "I4mm", "property": "relaxed structure and formation energy", "method": {"name": "r²SCAN", "program": "dft", "known_error": "On alloys and other crystals with few anions or none in our tests, it missed measured formation enthalpies by 0.05 eV per atom and volumes by 1.5% on average. Its competing phases and elements may have used any of our builds. Put on one zero, their energies agreed within 0.13 meV per atom in nine of ten, but about one magnetic run in fifty ended in another state."}, "notes": ["A learned potential took the relaxation's first steps, and DFT finished it. No distortion of lower symmetry was looked for, except any that an order of spins or orbitals brings, so the crystal may be unstable against one.", "The hull is built from a list of measured and predicted phases of these elements, in the same method. Most of those were relaxed by a learned potential and then loosely by DFT, which in a few left the potential's cell as it was.", "In our tests the cohesive energies of 22 transition metals missed by 0.4 eV per atom on average, and a compound carries its elements' errors in proportion.", "The states at the Fermi level are averaged over about 0.1 eV.", "Our list of phases has no other structure of this formula, so none was compared.", "r²SCAN puts the magnetic metals Cr, Fe and Co too low in energy beside many of their compounds, so one that has been made can seem unstable, most of all where that element is among its competing phases. In our tests, the formation energies of CoSb, Co₂P, Zr₂Co, HfCo₂, FeGe, FeSi and Cr₃Si lay about 0.1 to 0.2 eV per atom above measured ones, but those of Pt's alloys with Cr or Fe (CrPt₃, FePt, FePt₃ and Fe₃Pt) lay about as far below."], "values": {"formation_energy_eV_per_atom": -0.475, "energy_above_hull_meV_per_atom": 19, "cohesive_energy_eV_per_atom": 4.49, "band_gap_eV": 0.0, "states_at_fermi_level_per_eV_per_atom": 0.33, "unenhanced_sommerfeld_coefficient_mJ_per_K2_per_mol_of_atoms": 0.77, "density_g_per_cm3": 5.61, "volume_Å3_per_atom": 15.33, "magnetic_order": "none", "dimensions_of_bonding": 3, "is_polar": true, "nearest_neighbours_Å": {"Co–Si": 2.24, "Co–Ge": 2.32, "Ca–Ge": 3.05}, "neighbours": {"Ca": "4 Ge at 3.05 Å, 4 Si at 3.08 Å and 8 Co (4 at 3.14 and 4 at 3.23 Å) [1 more Si at 3.68 Å]", "Co": "2 Si at 2.24 Å, 2 Ge at 2.32 Å, 4 Co at 2.76 Å and 4 Ca (2 at 3.14 and 2 at 3.23 Å)", "Ge": "4 Co at 2.32 Å, 1 Si at 2.68 Å and 4 Ca at 3.05 Å", "Si": "4 Co at 2.24 Å, 1 Ge at 2.68 Å and 4 Ca at 3.08 Å [1 more Ca at 3.68 Å]"}, "shortest_distances_of_other_pairs_Å": {"Ca–Ca": 3.9, "Ge–Ge": 3.9, "Si–Si": 3.9}, "lowest_mixture_of_other_formulas": [{"formula": "CaGe", "space_group": "Cmcm", "share_of_atoms": 0.4, "formation_energy_eV_per_atom": -0.757, "structure_is_from": "the Materials Project"}, {"formula": "Co3Si", "space_group": "Fm-3m", "share_of_atoms": 0.4, "formation_energy_eV_per_atom": -0.24, "structure_is_by_analogy": true}, {"formula": "CoSi", "space_group": "P2_13", "share_of_atoms": 0.2, "formation_energy_eV_per_atom": -0.479, "structure_is_from": "the Materials Project"}], "energy_above_that_mixture_meV_per_atom": 19}, "structure": {"cell": {"a": 3.898, "c": 10.088}, "sites": [["Ca", "2a", 0, 0, 0], ["Co", "4b", 0, 0.5, 0.2446], ["Ge", "2a", 0, 0, 0.3697], ["Si", "2a", 0, 0, 0.6356]], "relaxed_in": "r²SCAN", "before_relaxation": {"source": "a calculated one from the Open Quantum Materials Database", "space_group": "I4mm", "cell": {"a": 3.928, "c": 10.091}, "sites": [["Ca", "2a", 0, 0, 0], ["Co", "4b", 0, 0.5, 0.2445], ["Ge", "2a", 0, 0, 0.372], ["Si", "2a", 0, 0, 0.6343]]}}, "notes_on_the_results": {"notes": ["The formation energy is relative to fcc Ca, ferromagnetic fcc Co (lower in r²SCAN than its usual form), diamond Ge and diamond Si.", "The relaxed crystal is itself among the listed phases, one from OQMD.", "No lower state came from starting with parallel or opposed spins."]}, "run_times": {"relaxation_and_ground_state": ["The learned potential PET-OMat, first guess at the structure, which DFT may not use (5 atoms): 9 s on 4 vCPUs (AMD EPYC).", "r²SCAN single point, 11 runs: from 7 s (5 atoms, 400 k-points, light settings) to 21 s (10 atoms, 200 k-points, spin-polarised, light settings) on 4 vCPUs (AMD EPYC), summing to 2.6 min.", "r²SCAN relaxation, 2 runs (5 atoms): 14 s (512 k-points, 6 steps) and 20 s (1,125 k-points, 5 steps) on 4 vCPUs (AMD EPYC).", "r²SCAN single point with band energies (5 atoms, 576 k-points, bands at 284 k-points): 22 s on 4 vCPUs (AMD EPYC).", "Together these used 15 vCPU-minutes."]}}